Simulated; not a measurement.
{"formula": "Na2NiSeS", "space_group": "Cmc2_1", "property": "spin–orbit splittings at the band edges", "method": {"name": "r²SCAN with spin–orbit coupling", "program": "dft", "known_error": "In our tests on 11 semiconductors with no atom heavier than tellurium, r²SCAN's split-off energies were typically 5% under the measured ones (in Carrier and Wei, arXiv:cond-mat/0403409), while its gaps are usually too narrow, and its spin splittings have had only one test against measurement (Sakano et al., arXiv:1205.3005)."}, "notes": ["The bands, and so the gap, were made self-consistent with spin–orbit coupling, with no atom moved.", "Coordinates of k are in the reciprocal axes of the conventional cell."], "caution": "Some of these results are doubtful; see the notes after them.", "structure": {"cell": {"a": 3.436, "b": 10.611, "c": 10.883}, "sites": [["Na", "4a", 0, 0.0628, 0], ["Na", "4a", 0, 0.3292, 0.2148], ["Ni", "4a", 0, 0.3721, 0.8622], ["Se", "4a", 0, 0.2159, 0.4801], ["S", "4a", 0, 0.0475, 0.2571]], "relaxed_in": "r²SCAN", "starting_structure": "a calculated one, made by putting other elements into a structure from the Materials Project or the Crystallography Open Database and relaxing it with the learned potential PET-OMat"}, "values": {"r²SCAN_gap_without_the_coupling_eV": 0.81, "r²SCAN_gap_with_the_coupling_eV": 0.78, "valence_top_at": "near k = (0, 0.92, 0)", "conduction_bottom_at": "near k = (0.25, 0.27, 0)", "valence_spin_splitting_meV": 13, "valence_spin_splitting_coefficient_α_eV_Å": 0.13, "conduction_spin_splitting_meV": 24}, "ground_state": {"method": "r²SCAN", "program": "dft", "energy_above_hull_meV_per_atom": 36, "magnetic_order": "none"}, "notes_on_the_results": {"notes": ["r²SCAN's gap with the coupling, 0.78 eV, is well under HSE06's with spin–orbit coupling, 2.13, which can make the spin splittings many times too large.", "Without the coupling, neither edge is a threefold level that lies clear of the other bands, so no split-off energy is given.", "Spins at the valence edge: the band's two branches lie 13 meV apart. The edge lies 0.049 Å⁻¹ from the zone-boundary point k = (0, 1, 0), where time reversal makes them meet, and 1.5 meV higher than the band there. Near that point they part by 2αk, with a linear coefficient α of 0.13 eV Å along [0 1 0] and next to nothing across it. The spins keep mostly to one axis, along [1 0 0]. Their component along it makes up 99% of their squared length, with each direction of k weighted by its splitting squared. But the spin–orbit field that splits the branches keeps less to one axis than the spins do, since they follow it more fully along some axes than along others. The field's share, which is the largest α² over the sum of α² along α's three principal axes, is 96%, and counts as the overall share. Rashba's pattern makes up 41% of the spins' squared length, with the same weights.", "Spins at the conduction edge: the band's two branches lie 24 meV apart. The edge is a valley away from the k-points at which time reversal makes them meet, so it has no linear coefficient.", "The remaining notes are on the crystal's structure and ground state.", "At its size, the gap in r²SCAN is typically 20 to 40% too narrow, by our tests, and can be under half the real one."]}, "run_times": {"this_property": ["r²SCAN+SOC single point with band energies (10 atoms, 80 k-points, with a search for the band edges over many further k-points): 23 s on 16 vCPUs (Intel Xeon)."]}}